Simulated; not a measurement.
{"formula": "WAl12", "space_group": "Im-3", "property": "phonon-limited electrical resistivity", "method": {"name": "Harmonic phonons and their coupling to the electrons by linear response in r²SCAN, without spin–orbit coupling, and then the Boltzmann equation, whose result our own script scales to the converged plasma energy", "program": "dft", "known_error": "In our tests it gave 0.35 to 1.6 times the measured resistivities of 37 compounds, and typically 0.85 times."}, "notes": ["The mesh of phonons stands for a supercell 13 Å wide. The electrons' smearing of 0.4 eV, with which the phonons were calculated, can hide a weak charge-density wave. For the sums over the Fermi surface, the phonons and their coupling were interpolated onto a much denser mesh.", "The wire is a square one along an edge of the cubic cell, whose walls scatter every electron diffusely. Wires in other directions may differ: in our two tests on cubic metals, they gave up to 7% more in NiAl, and about twice as much in ReO₃.", "The mean free path isn't scaled to the converged plasma energy, and its convergence with the mesh for the Fermi surface wasn't checked. With an eighth of the points on the mesh for the Fermi surface, the resistivity comes out within 1%, and the wire's differs by under 1%. The full mesh's density of states is within 3% of the converged one. The phonons' own mesh wasn't refined.", "Spin–orbit coupling is left out, which may matter with W.", "In our tests on 20 superconductors, λ in r²SCAN was typically 1.5 times the value inferred from experiment."], "caution": "Some of these results are doubtful; see the notes after them.", "structure": {"cell": {"a": 7.539}, "sites": [["W", "2a", 0, 0, 0], ["Al", "24g", 0, 0.1869, 0.3074]], "relaxed_in": "r²SCAN", "starting_structure": "a calculated one from the Materials Project"}, "values": {"resistivity_300K_microohm_cm": 24, "resistivity_rise_300K_percent_per_K": 0.4, "resistivity_77K_microohm_cm": 2.3, "resistivity_of_8nm_wire_along_best_of_three_axes_300K_microohm_cm": 52, "current_weighted_mean_free_path_300K_nm": 11, "drude_lifetime_300K_fs": 15, "electronic_thermal_conductivity_by_wiedemann_franz_300K_W_per_m_K": 31, "plasma_energy_eV": 3.7, "root_mean_square_fermi_speed_1e6_m_per_s": 0.59, "states_of_both_spins_at_fermi_level_per_eV_per_atom": 0.25, "electron_phonon_coupling_lambda": 0.3, "transport_electron_phonon_coupling": 0.29, "phonon_energy_below_which_half_of_the_transport_coupling_lies_meV": 28, "phonon_energy_below_which_half_of_the_resistivity_at_77K_lies_meV": 19}, "ground_state": {"method": "r²SCAN", "program": "dft", "energy_above_hull_meV_per_atom": 17, "magnetic_order": "none"}, "notes_on_the_results": {"notes": ["The density of states is averaged over much less than 0.1 eV, and a mean over that range differs from it.", "In μΩ cm, the resistivity is 1207 times the transport coupling, λ_tr, over the square of the plasma energy in eV, times 0.90 for how fully 300 K excites the phonons, and times 1.02 for the rest: the current favours the states that scatter least, and the bands change within kT of the Fermi level. The rise with temperature and the value at 77 K are by Ziman's formula, which at 77 K lay 10 to 80% above the full Boltzmann equation in our tests."]}, "run_times": {"this_property": ["r²SCAN single point, 2 runs (13 atoms): 5 s (4×4×4 k-mesh) and 9 s (8×8×8 k-mesh) on 4 vCPUs (Intel Xeon).", "r²SCAN relaxation (13 atoms, 6×6×6 k-mesh, 2 steps): 6 s on 4 vCPUs (AMD EPYC).", "r²SCAN DFPT electron–phonon coupling with its ground state, Boltzmann resistivity and Eliashberg equations (13 atoms, 6×6×6 k-mesh, 2×2×2 q-mesh, 14×14×14 fine k- and q-mesh): 19 min on 16 vCPUs (AMD EPYC).", "Together these used 5.1 vCPU-hours."]}}